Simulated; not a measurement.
{"material": "amorphous Zr₀.₇Mg₀.₃O₁.₇ on 4H-SiC", "family": "amorphous insulators on GaN and silicon carbide", "design": {"channel": "4H-SiC", "host": "Zr", "guest": "Mg", "share": 0.3, "nitrogen": 0}, "what": "one periodic stack of amorphous Zr₀.₇Mg₀.₃O₁.₇ and 4H-SiC(0001), with two interfaces", "formula": "Mg11Zr26C120H24O75Si120", "method": "Quenched from the melt with the learned potential PET-MAD, and partly relaxed in r²SCAN with the channel's inner planes held. The barriers use this stack's line-up, HSE06 edges for the channel, and dielectric-dependent PBE0 edges for the vibrating glass. The channel is two mirrored halves, whose backs are capped with hydrogen and face each other across a gap.", "check_against_measurements": {"summary": "Barriers for holes were compared with 18 photoemission values from three groups, mostly of simple oxides on GaN. A change of insulator within one group's values was 0.63 eV off, against 1.03 eV for predicting no change, but among the metal oxides alone it was hardly better than predicting no change. Barriers for electrons failed the same check (1.6 eV off, no better than no change), and oxynitrides, the interface's own dipole and the other properties are unchecked.", "properties": {"barrier for holes": {"bar": "missed, with an error in a change of 0.63 eV, where 0.5 was allowed and predicting no change gives 1.03", "least_change_taken_as_resolved": "0.65 eV"}}, "failed": {"barrier for electrons": "an error in a change of 1.63 eV, against a bar of 0.50 and 1.60 for predicting no change"}}, "known_limit": "Against 12 measured cases on GaN and SiC, ten of this method's conduction edges were within about 0.8 eV, as often high as low. MgO's was about 3 eV too low, and that of an oxide of Al and Ti 1.5 eV too high. So a change in the barrier for electrons between insulators was no better than predicting none.", "caveats": ["By our own rule, a cell is partly crystallised if its cations' strongest Bragg peak is over half a perfect crystal's. Glassy ones have 0.15 to 0.4 of it, and some lie between.", "The hybrid's gaps of these glasses can miss those of real films by about 2 eV either way. Silica's is 9.9 eV against a measured 8.9 (Afanas'ev and Stesmans, 2000), and MgO's barriers on GaN are 2.3 eV for holes and 0.1 for electrons, against a measured 1.2 and 2.8 (Supardan and colleagues, 2019)."], "quench_ps": 13.8, "partly_crystallised": false, "strongest_bragg_peak_of_the_cations": 0.276, "barriers_ev": {"electrons": 0.378, "holes": 2.204}, "r2scan_gap_at_one_k_point_ev": 2.867, "largest_force_left_ev_angstrom": 0.073, "structure_from_learned_potential": {"lattice_angstrom": [[9.228, 5.328, 0.0], [-9.228, 5.328, 0.0], [0.0, 0.0, 43.686]], "sites_fractional": [["Si", 0.0014, 0.5031, 0.6259], ["Si", 0.1712, 0.8369, 0.6259], ["Si", 0.0021, 0.9999, 0.6285], ["Si", 0.166, 0.334, 0.6266], ["Si", 0.3364, 0.6681, 0.6266], ["Si", 0.3383, 0.1707, 0.6302], ["Si", 0.5082, 0.4997, 0.627], ["Si", 0.6661, 0.8311, 0.629], ["Si", 0.502, 1.0, 0.626], ["Si", 0.6705, 0.3339, 0.6279], ["Si", 0.8385, 0.6707, 0.6273], ["Si", 0.8358, 0.1661, 0.628], ["C", 0.1701, 0.6687, 0.6125], ["C", 0.3367, 0.0043, 0.613], ["C", 0.1689, 0.1672, 0.6142], ["C", 0.3375, 0.5003, 0.6139], ["C", 0.5024, 0.833, 0.6126], ["C", 0.5036, 0.3327, 0.6133], ["C", 0.6707, 0.6687, 0.613], ["C", 0.8344, 0.9988, 0.6142], ["C", 0.6704, 0.1676, 0.6133], ["C", 0.8342, 0.5021, 0.6128], ["C", 0.0035, 0.8359, 0.6129], ["C", 0.9999, 0.3339, 0.6125], ["Si", 0.1674, 0.6671, 0.5693], ["Si", 0.3338, 0.0014, 0.5698], ["Si", 0.1671, 0.1664, 0.5703], ["Si", 0.3342, 0.5, 0.5699], ["Si", 0.5006, 0.8331, 0.5696], ["Si", 0.5004, 0.3328, 0.57], ["Si", 0.6674, 0.6672, 0.5698], ["Si", 0.8334, 0.9996, 0.5703], ["Si", 0.6675, 0.1671, 0.5698], ["Si", 0.8329, 0.5002, 0.5697], ["Si", 0.0003, 0.834, 0.5696], ["Si", 0.9994, 0.3329, 0.5695], ["C", 0.1667, 0.5, 0.5554], ["C", 0.3333, 0.8333, 0.5554], ["C", 0.1667, 1.0, 0.5554], ["C", 0.3333, 0.3333, 0.5554], ["C", 0.5, 0.6667, 0.5554], ["C", 0.5, 0.1667, 0.5554], ["C", 0.6667, 0.5, 0.5554], ["C", 0.8333, 0.8333, 0.5554], ["C", 0.6667, 1.0, 0.5554], ["C", 0.8333, 0.3333, 0.5554], ["C", 0.0, 0.6667, 0.5554], ["C", 0.0, 0.1667, 0.5554], ["Si", 0.1667, 0.5, 0.512], ["Si", 0.3333, 0.8333, 0.512], ["Si", 0.1667, 1.0, 0.512], ["Si", 0.3333, 0.3333, 0.512], ["Si", 0.5, 0.6667, 0.512], ["Si", 0.5, 0.1667, 0.512], ["Si", 0.6667, 0.5, 0.512], ["Si", 0.8333, 0.8333, 0.512], ["Si", 0.6667, 1.0, 0.512], ["Si", 0.8333, 0.3333, 0.512], ["Si", 0.0, 0.6667, 0.512], ["Si", 0.0, 0.1667, 0.512], ["C", 0.1667, 0.6667, 0.4976], ["C", 0.3333, 0.0, 0.4976], ["C", 0.1667, 0.1667, 0.4976], ["C", 0.3333, 0.5, 0.4976], ["C", 0.5, 0.8333, 0.4976], ["C", 0.5, 0.3333, 0.4976], ["C", 0.6667, 0.6667, 0.4976], ["C", 0.8333, 0.0, 0.4976], ["C", 0.6667, 0.1667, 0.4976], ["C", 0.8333, 0.5, 0.4976], ["C", 0.0, 0.8333, 0.4976], ["C", 0.0, 0.3333, 0.4976], ["Si", 0.1667, 0.6667, 0.4544], ["Si", 0.3333, 0.0, 0.4544], ["Si", 0.1667, 0.1667, 0.4544], ["Si", 0.3333, 0.5, 0.4544], ["Si", 0.5, 0.8333, 0.4544], ["Si", 0.5, 0.3333, 0.4544], ["Si", 0.6667, 0.6667, 0.4544], ["Si", 0.8333, 0.0, 0.4544], ["Si", 0.6667, 0.1667, 0.4544], ["Si", 0.8333, 0.5, 0.4544], ["Si", 0.0, 0.8333, 0.4544], ["Si", 0.0, 0.3333, 0.4544], ["C", 1.0, 0.5, 0.4401], ["C", 0.1667, 0.8333, 0.4401], ["C", 0.0, 0.0, 0.4401], ["C", 0.1667, 0.3333, 0.4401], ["C", 0.3333, 0.6667, 0.4401], ["C", 0.3333, 0.1667, 0.4401], ["C", 0.5, 0.5, 0.4401], ["C", 0.6667, 0.8333, 0.4401], ["C", 0.5, 1.0, 0.4401], ["C", 0.6667, 0.3333, 0.4401], ["C", 0.8333, 0.6667, 0.4401], ["C", 0.8333, 0.1667, 0.4401], ["Si", 1.0, 0.5, 0.3968], ["Si", 0.1667, 0.8333, 0.3968], ["Si", 0.0, 0.0, 0.3968], ["Si", 0.1667, 0.3333, 0.3968], ["Si", 0.3333, 0.6667, 0.3968], ["Si", 0.3333, 0.1667, 0.3968], ["Si", 0.5, 0.5, 0.3968], ["Si", 0.6667, 0.8333, 0.3968], ["Si", 0.5, 1.0, 0.3968], ["Si", 0.6667, 0.3333, 0.3968], ["Si", 0.8333, 0.6667, 0.3968], ["Si", 0.8333, 0.1667, 0.3968], ["C", 0.1667, 0.6667, 0.3823], ["C", 0.3333, 0.0, 0.3823], ["C", 0.1667, 0.1667, 0.3823], ["C", 0.3333, 0.5, 0.3823], ["C", 0.5, 0.8333, 0.3823], ["C", 0.5, 0.3333, 0.3823], ["C", 0.6667, 0.6667, 0.3823], ["C", 0.8333, 0.0, 0.3823], ["C", 0.6667, 0.1667, 0.3823], ["C", 0.8333, 0.5, 0.3823], ["C", 0.0, 0.8333, 0.3823], ["C", 0.0, 0.3333, 0.3823], ["H", 0.1667, 0.6667, 0.3578], ["H", 0.3333, 0.0, 0.3578], ["H", 0.1667, 0.1667, 0.3578], ["H", 0.3333, 0.5, 0.3578], ["H", 0.5, 0.8333, 0.3578], ["H", 0.5, 0.3333, 0.3578], ["H", 0.6667, 0.6667, 0.3578], ["H", 0.8333, 0.0, 0.3578], ["H", 0.6667, 0.1667, 0.3578], ["H", 0.8333, 0.5, 0.3578], ["H", 0.0, 0.8333, 0.3578], ["H", 0.0, 0.3333, 0.3578], ["Si", 0.0028, 0.5098, 0.9991], ["Si", 0.1688, 0.8413, 0.0002], ["Si", 0.9985, 0.0047, 0.0004], ["Si", 0.1654, 0.338, 0.0004], ["Si", 0.3349, 0.6744, 0.9993], ["Si", 0.3345, 0.1751, 0.9992], ["Si", 0.4993, 0.5079, 0.9991], ["Si", 0.6674, 0.8411, 0.9998], ["Si", 0.5006, 0.0068, 0.0004], ["Si", 0.6675, 0.3415, 0.0], ["Si", 0.8352, 0.673, 0.9999], ["Si", 0.8321, 0.1749, 0.0009], ["C", 0.1694, 0.6738, 0.0143], ["C", 0.3348, 0.0085, 0.014], ["C", 0.1672, 0.1714, 0.0139], ["C", 0.3327, 0.5051, 0.0136], ["C", 0.5008, 0.8397, 0.0143], ["C", 0.4999, 0.3409, 0.0138], ["C", 0.6667, 0.6723, 0.0134], ["C", 0.833, 0.0063, 0.0145], ["C", 0.6661, 0.1736, 0.0145], ["C", 0.8343, 0.5055, 0.0142], ["C", 0.0003, 0.8391, 0.0144], ["C", 0.0009, 0.3405, 0.014], ["Si", 0.1672, 0.6678, 0.0574], ["Si", 0.3335, 0.0016, 0.0575], ["Si", 0.167, 0.1673, 0.0576], ["Si", 0.3332, 0.5009, 0.0574], ["Si", 0.5, 0.8344, 0.0575], ["Si", 0.4999, 0.3347, 0.0574], ["Si", 0.6665, 0.6673, 0.0572], ["Si", 0.833, 0.0007, 0.0577], ["Si", 0.6665, 0.1679, 0.0577], ["Si", 0.8336, 0.5008, 0.0574], ["Si", 0.9999, 0.8341, 0.0576], ["Si", 0.0003, 0.3349, 0.0575], ["C", 0.1667, 0.5, 0.0719], ["C", 0.3333, 0.8333, 0.0719], ["C", 0.1667, 1.0, 0.0719], ["C", 0.3333, 0.3333, 0.0719], ["C", 0.5, 0.6667, 0.0719], ["C", 0.5, 0.1667, 0.0719], ["C", 0.6667, 0.5, 0.0719], ["C", 0.8333, 0.8333, 0.0719], ["C", 0.6667, 1.0, 0.0719], ["C", 0.8333, 0.3333, 0.0719], ["C", 0.0, 0.6667, 0.0719], ["C", 0.0, 0.1667, 0.0719], ["Si", 0.1667, 0.5, 0.1153], ["Si", 0.3333, 0.8333, 0.1153], ["Si", 0.1667, 1.0, 0.1153], ["Si", 0.3333, 0.3333, 0.1153], ["Si", 0.5, 0.6667, 0.1153], ["Si", 0.5, 0.1667, 0.1153], ["Si", 0.6667, 0.5, 0.1153], ["Si", 0.8333, 0.8333, 0.1153], ["Si", 0.6667, 1.0, 0.1153], ["Si", 0.8333, 0.3333, 0.1153], ["Si", 0.0, 0.6667, 0.1153], ["Si", 0.0, 0.1667, 0.1153], ["C", 0.1667, 0.6667, 0.1297], ["C", 0.3333, 0.0, 0.1297], ["C", 0.1667, 0.1667, 0.1297], ["C", 0.3333, 0.5, 0.1297], ["C", 0.5, 0.8333, 0.1297], ["C", 0.5, 0.3333, 0.1297], ["C", 0.6667, 0.6667, 0.1297], ["C", 0.8333, 0.0, 0.1297], ["C", 0.6667, 0.1667, 0.1297], ["C", 0.8333, 0.5, 0.1297], ["C", 0.0, 0.8333, 0.1297], ["C", 0.0, 0.3333, 0.1297], ["Si", 0.1667, 0.6667, 0.1729], ["Si", 0.3333, 0.0, 0.1729], ["Si", 0.1667, 0.1667, 0.1729], ["Si", 0.3333, 0.5, 0.1729], ["Si", 0.5, 0.8333, 0.1729], ["Si", 0.5, 0.3333, 0.1729], ["Si", 0.6667, 0.6667, 0.1729], ["Si", 0.8333, 0.0, 0.1729], ["Si", 0.6667, 0.1667, 0.1729], ["Si", 0.8333, 0.5, 0.1729], ["Si", 0.0, 0.8333, 0.1729], ["Si", 0.0, 0.3333, 0.1729], ["C", 1.0, 0.5, 0.1872], ["C", 0.1667, 0.8333, 0.1872], ["C", 0.0, 0.0, 0.1872], ["C", 0.1667, 0.3333, 0.1872], ["C", 0.3333, 0.6667, 0.1872], ["C", 0.3333, 0.1667, 0.1872], ["C", 0.5, 0.5, 0.1872], ["C", 0.6667, 0.8333, 0.1872], ["C", 0.5, 1.0, 0.1872], ["C", 0.6667, 0.3333, 0.1872], ["C", 0.8333, 0.6667, 0.1872], ["C", 0.8333, 0.1667, 0.1872], ["Si", 1.0, 0.5, 0.2305], ["Si", 0.1667, 0.8333, 0.2305], ["Si", 0.0, 0.0, 0.2305], ["Si", 0.1667, 0.3333, 0.2305], ["Si", 0.3333, 0.6667, 0.2305], ["Si", 0.3333, 0.1667, 0.2305], ["Si", 0.5, 0.5, 0.2305], ["Si", 0.6667, 0.8333, 0.2305], ["Si", 0.5, 1.0, 0.2305], ["Si", 0.6667, 0.3333, 0.2305], ["Si", 0.8333, 0.6667, 0.2305], ["Si", 0.8333, 0.1667, 0.2305], ["C", 0.1667, 0.6667, 0.245], ["C", 0.3333, 0.0, 0.245], ["C", 0.1667, 0.1667, 0.245], ["C", 0.3333, 0.5, 0.245], ["C", 0.5, 0.8333, 0.245], ["C", 0.5, 0.3333, 0.245], ["C", 0.6667, 0.6667, 0.245], ["C", 0.8333, 0.0, 0.245], ["C", 0.6667, 0.1667, 0.245], ["C", 0.8333, 0.5, 0.245], ["C", 0.0, 0.8333, 0.245], ["C", 0.0, 0.3333, 0.245], ["H", 0.1667, 0.6667, 0.2695], ["H", 0.3333, 0.0, 0.2695], ["H", 0.1667, 0.1667, 0.2695], ["H", 0.3333, 0.5, 0.2695], ["H", 0.5, 0.8333, 0.2695], ["H", 0.5, 0.3333, 0.2695], ["H", 0.6667, 0.6667, 0.2695], ["H", 0.8333, 0.0, 0.2695], ["H", 0.6667, 0.1667, 0.2695], ["H", 0.8333, 0.5, 0.2695], ["H", 0.0, 0.8333, 0.2695], ["H", 0.0, 0.3333, 0.2695], ["O", 0.1312, 0.5249, 0.7237], ["O", 0.9179, 0.0553, 0.7806], ["Mg", 0.8254, 0.9765, 0.6913], ["Zr", 0.707, 0.5015, 0.6975], ["O", 0.1619, 0.393, 0.8428], ["Mg", 0.9591, 0.454, 0.8072], ["O", 0.1611, 0.3249, 0.962], ["Zr", 0.2128, 0.4337, 0.7545], ["O", 0.1942, 0.8924, 0.8423], ["O", 0.4318, 0.7528, 0.7227], ["O", 0.6617, 0.4299, 0.8577], ["Zr", 0.0112, 0.7488, 0.8179], ["O", 0.8306, 0.2196, 0.8504], ["O", 0.8372, 0.1634, 0.6663], ["O", 0.3807, 0.1184, 0.7643], ["O", 0.009, 0.5301, 0.9622], ["O", 0.9978, 0.9913, 0.6667], ["O", 0.8307, 0.3018, 0.718], ["O", 0.838, 0.5363, 0.9105], ["Zr", 0.0118, 0.3717, 0.6931], ["O", 0.0124, 0.3644, 0.7761], ["O", 0.1366, 0.2233, 0.9051], ["O", 0.4478, 0.2213, 0.8176], ["O", 0.0461, 0.226, 0.7256], ["O", 0.3595, 0.3269, 0.8597], ["Mg", 0.663, 0.1511, 0.6911], ["O", 0.9899, 0.5591, 0.8473], ["Zr", 0.1019, 0.0677, 0.7578], ["Zr", 0.3049, 0.8775, 0.8785], ["Zr", 0.9662, 0.1513, 0.9374], ["O", 0.836, 0.184, 0.9633], ["O", 0.6513, 0.2157, 0.8961], ["O", 0.8502, 0.6781, 0.6652], ["Mg", 0.2058, 0.2257, 0.6913], ["O", 0.6582, 0.6958, 0.9048], ["O", 0.3279, 0.7228, 0.8526], ["O", 0.5022, 0.8902, 0.9021], ["Zr", 0.3392, 0.8402, 0.6933], ["Zr", 0.8054, 0.8973, 0.8117], ["O", 0.0044, 0.3765, 0.8945], ["O", 0.8348, 0.7384, 0.8458], ["O", 0.1639, 0.8438, 0.9632], ["Zr", 0.02, 0.6919, 0.9352], ["O", 0.8372, 0.0416, 0.899], ["Mg", 0.4577, 0.7324, 0.8159], ["Mg", 0.6768, 0.5237, 0.9371], ["O", 0.6621, 0.1398, 0.7725], ["O", 0.4823, 0.0375, 0.8495], ["Zr", 0.3211, 0.3466, 0.9302], ["Zr", 0.8588, 0.1893, 0.7539], ["Zr", 0.4812, 0.2351, 0.865], ["Zr", 0.544, 0.9262, 0.7537], ["Zr", 0.657, 0.0383, 0.8704], ["O", 0.343, 0.675, 0.6648], ["Zr", 0.8531, 0.8483, 0.8845], ["Zr", 0.0213, 0.8336, 0.6978], ["Mg", 0.0495, 0.631, 0.7442], ["O", 0.3587, 0.5363, 0.9046], ["Zr", 0.8368, 0.416, 0.8773], ["O", 0.3412, 0.1823, 0.6673], ["Mg", 0.3993, 0.151, 0.7179], ["O", 0.3461, 0.194, 0.9604], ["O", 0.5, 0.996, 0.6633], ["O", 0.1519, 0.3346, 0.6641], ["O", 0.6392, 0.6331, 0.7179], ["O", 0.005, 0.8445, 0.9056], ["O", 0.8397, 0.6718, 0.9623], ["O", 0.6621, 0.8432, 0.9621], ["O", 0.36, 0.0716, 0.8998], ["O", 0.2215, 0.2665, 0.7782], ["O", 0.5046, 0.3624, 0.9114], ["Mg", 0.6888, 0.5561, 0.8179], ["O", 0.5344, 0.4552, 0.7851], ["O", 0.6768, 0.3343, 0.6658], ["O", 0.3313, 0.4302, 0.7163], ["O", 0.1219, 0.9412, 0.7905], ["O", 0.4083, 0.8733, 0.791], ["O", 0.4774, 0.02, 0.718], ["O", 0.1896, 0.0681, 0.7172], ["O", 0.1729, 0.6952, 0.9029], ["O", 0.5024, 0.0211, 0.9628], ["O", 0.769, 0.4326, 0.7977], ["O", 0.1747, 0.8099, 0.7212], ["Zr", 0.015, 0.2158, 0.8648], ["O", 0.655, 0.8922, 0.8417], ["Zr", 0.4696, 0.6148, 0.6955], ["Zr", 0.5091, 0.7411, 0.9311], ["O", 0.6586, 0.8222, 0.6666], ["O", 0.891, 0.6263, 0.7205], ["O", 0.7265, 0.0106, 0.7256], ["O", 0.521, 0.5898, 0.8344], ["O", 0.6368, 0.8245, 0.7791], ["Zr", 0.2015, 0.5466, 0.8767], ["Mg", 0.7508, 0.7529, 0.7513], ["Mg", 0.5285, 0.5295, 0.8765], ["O", 0.4945, 0.5123, 0.9604], ["O", 0.8344, 0.74, 0.7907], ["O", 0.9922, 0.0167, 0.9627], ["O", 0.6551, 0.3427, 0.9621], ["O", 0.3278, 0.5501, 0.7899], ["O", 0.5292, 0.5046, 0.6646], ["Zr", 0.364, 0.3994, 0.8144], ["O", 0.5847, 0.3363, 0.7269], ["O", 0.9571, 0.0198, 0.8472], ["O", 0.0017, 0.5049, 0.6631], ["Zr", 0.59, 0.3074, 0.7739], ["Zr", 0.5128, 0.1704, 0.9349], ["Zr", 0.3381, 0.0064, 0.8035], ["O", 0.9199, 0.9013, 0.7277], ["O", 0.0615, 0.6503, 0.7879], ["O", 0.3522, 0.6821, 0.9619], ["O", 0.1762, 0.8399, 0.6636]]}, "structure_after_r2scan": {"lattice_angstrom": [[9.228, 5.328, 0.0], [-9.228, 5.328, 0.0], [0.0, 0.0, 43.686]], "sites_fractional": [["Si", 0.9997, 0.498, 0.6267], ["Si", 0.1696, 0.8329, 0.626], ["Si", 0.0004, 0.9959, 0.6284], ["Si", 0.1644, 0.3297, 0.627], ["Si", 0.3346, 0.6639, 0.6266], ["Si", 0.3362, 0.1659, 0.6298], ["Si", 0.5058, 0.4956, 0.6269], ["Si", 0.6637, 0.8267, 0.629], ["Si", 0.4991, 0.9956, 0.6258], ["Si", 0.6681, 0.3296, 0.6277], ["Si", 0.8358, 0.6656, 0.6274], ["Si", 0.8331, 0.1609, 0.6279], ["C", 0.1678, 0.6644, 0.6129], ["C", 0.3344, 0.0001, 0.6128], ["C", 0.1671, 0.1636, 0.6141], ["C", 0.3353, 0.4964, 0.614], ["C", 0.5003, 0.8294, 0.6125], ["C", 0.5017, 0.329, 0.6132], ["C", 0.6687, 0.6646, 0.6131], ["C", 0.8329, 0.9948, 0.6141], ["C", 0.6682, 0.1636, 0.6133], ["C", 0.8332, 0.4981, 0.6131], ["C", 0.0016, 0.8318, 0.6132], ["C", 0.9985, 0.33, 0.6128], ["Si", 0.167, 0.6664, 0.5696], ["Si", 0.3334, 0.0007, 0.5697], ["Si", 0.1667, 0.1658, 0.5703], ["Si", 0.3338, 0.4994, 0.57], ["Si", 0.5002, 0.8325, 0.5696], ["Si", 0.5001, 0.3322, 0.57], ["Si", 0.6672, 0.6666, 0.5699], ["Si", 0.8331, 0.9989, 0.5703], ["Si", 0.6671, 0.1664, 0.5698], ["Si", 0.8328, 0.4996, 0.5698], ["Si", 0.0001, 0.8333, 0.5698], ["Si", 0.9992, 0.3323, 0.5697], ["C", 0.1667, 0.5, 0.5554], ["C", 0.3333, 0.8333, 0.5554], ["C", 0.1667, 1.0, 0.5554], ["C", 0.3333, 0.3333, 0.5554], ["C", 0.5, 0.6667, 0.5554], ["C", 0.5, 0.1667, 0.5554], ["C", 0.6667, 0.5, 0.5554], ["C", 0.8333, 0.8333, 0.5554], ["C", 0.6667, 1.0, 0.5554], ["C", 0.8333, 0.3333, 0.5554], ["C", 0.0, 0.6667, 0.5554], ["C", 0.0, 0.1667, 0.5554], ["Si", 0.1667, 0.5, 0.512], ["Si", 0.3333, 0.8333, 0.512], ["Si", 0.1667, 1.0, 0.512], ["Si", 0.3333, 0.3333, 0.512], ["Si", 0.5, 0.6667, 0.512], ["Si", 0.5, 0.1667, 0.512], ["Si", 0.6667, 0.5, 0.512], ["Si", 0.8333, 0.8333, 0.512], ["Si", 0.6667, 1.0, 0.512], ["Si", 0.8333, 0.3333, 0.512], ["Si", 0.0, 0.6667, 0.512], ["Si", 0.0, 0.1667, 0.512], ["C", 0.1667, 0.6667, 0.4976], ["C", 0.3333, 0.0, 0.4976], ["C", 0.1667, 0.1667, 0.4976], ["C", 0.3333, 0.5, 0.4976], ["C", 0.5, 0.8333, 0.4976], ["C", 0.5, 0.3333, 0.4976], ["C", 0.6667, 0.6667, 0.4976], ["C", 0.8333, 0.0, 0.4976], ["C", 0.6667, 0.1667, 0.4976], ["C", 0.8333, 0.5, 0.4976], ["C", 0.0, 0.8333, 0.4976], ["C", 0.0, 0.3333, 0.4976], ["Si", 0.1667, 0.6667, 0.4544], ["Si", 0.3333, 0.0, 0.4544], ["Si", 0.1667, 0.1667, 0.4544], ["Si", 0.3333, 0.5, 0.4544], ["Si", 0.5, 0.8333, 0.4544], ["Si", 0.5, 0.3333, 0.4544], ["Si", 0.6667, 0.6667, 0.4544], ["Si", 0.8333, 0.0, 0.4544], ["Si", 0.6667, 0.1667, 0.4544], ["Si", 0.8333, 0.5, 0.4544], ["Si", 0.0, 0.8333, 0.4544], ["Si", 0.0, 0.3333, 0.4544], ["C", 1.0, 0.5, 0.4401], ["C", 0.1667, 0.8333, 0.4401], ["C", 0.0, 0.0, 0.4401], ["C", 0.1667, 0.3333, 0.4401], ["C", 0.3333, 0.6667, 0.4401], ["C", 0.3333, 0.1667, 0.4401], ["C", 0.5, 0.5, 0.4401], ["C", 0.6667, 0.8333, 0.4401], ["C", 0.5, 1.0, 0.4401], ["C", 0.6667, 0.3333, 0.4401], ["C", 0.8333, 0.6667, 0.4401], ["C", 0.8333, 0.1667, 0.4401], ["Si", 1.0, 0.5, 0.3968], ["Si", 0.1667, 0.8333, 0.3968], ["Si", 0.0, 0.0, 0.3968], ["Si", 0.1667, 0.3333, 0.3968], ["Si", 0.3333, 0.6667, 0.3968], ["Si", 0.3333, 0.1667, 0.3968], ["Si", 0.5, 0.5, 0.3968], ["Si", 0.6667, 0.8333, 0.3968], ["Si", 0.5, 1.0, 0.3968], ["Si", 0.6667, 0.3333, 0.3968], ["Si", 0.8333, 0.6667, 0.3968], ["Si", 0.8333, 0.1667, 0.3968], ["C", 0.1667, 0.6667, 0.3823], ["C", 0.3333, 0.0, 0.3823], ["C", 0.1667, 0.1667, 0.3823], ["C", 0.3333, 0.5, 0.3823], ["C", 0.5, 0.8333, 0.3823], ["C", 0.5, 0.3333, 0.3823], ["C", 0.6667, 0.6667, 0.3823], ["C", 0.8333, 0.0, 0.3823], ["C", 0.6667, 0.1667, 0.3823], ["C", 0.8333, 0.5, 0.3823], ["C", 0.0, 0.8333, 0.3823], ["C", 0.0, 0.3333, 0.3823], ["H", 0.1667, 0.6667, 0.3578], ["H", 0.3333, 0.0, 0.3578], ["H", 0.1667, 0.1667, 0.3578], ["H", 0.3333, 0.5, 0.3578], ["H", 0.5, 0.8333, 0.3578], ["H", 0.5, 0.3333, 0.3578], ["H", 0.6667, 0.6667, 0.3578], ["H", 0.8333, 0.0, 0.3578], ["H", 0.6667, 0.1667, 0.3578], ["H", 0.8333, 0.5, 0.3578], ["H", 0.0, 0.8333, 0.3578], ["H", 0.0, 0.3333, 0.3578], ["Si", 0.001, 0.5041, 0.9996], ["Si", 0.1664, 0.836, 0.0001], ["Si", 0.9965, 0.0011, 0.0001], ["Si", 0.1638, 0.3332, 0.0001], ["Si", 0.333, 0.6695, 0.9995], ["Si", 0.333, 0.1697, 0.9996], ["Si", 0.4977, 0.5029, 0.9989], ["Si", 0.6654, 0.8358, 0.9997], ["Si", 0.499, 0.0017, 0.0008], ["Si", 0.6656, 0.3362, 0.0001], ["Si", 0.8336, 0.668, 0.9997], ["Si", 0.8304, 0.17, 0.0009], ["C", 0.1678, 0.6697, 0.0144], ["C", 0.3326, 0.0033, 0.014], ["C", 0.1658, 0.1673, 0.0139], ["C", 0.3311, 0.5007, 0.0135], ["C", 0.4993, 0.8352, 0.0143], ["C", 0.4987, 0.3368, 0.0139], ["C", 0.6656, 0.668, 0.0133], ["C", 0.8309, 0.0019, 0.0144], ["C", 0.6648, 0.1694, 0.0146], ["C", 0.8327, 0.5011, 0.0143], ["C", 0.9986, 0.8355, 0.0141], ["C", 0.9996, 0.3358, 0.0141], ["Si", 0.1671, 0.6671, 0.0574], ["Si", 0.333, 0.0006, 0.0575], ["Si", 0.1667, 0.1666, 0.0574], ["Si", 0.3328, 0.5, 0.0572], ["Si", 0.4998, 0.8336, 0.0575], ["Si", 0.4997, 0.3342, 0.0573], ["Si", 0.6664, 0.6665, 0.0571], ["Si", 0.8326, 0.9999, 0.0576], ["Si", 0.6664, 0.1672, 0.0577], ["Si", 0.8332, 0.5, 0.0574], ["Si", 0.9995, 0.8336, 0.0574], ["Si", 0.0002, 0.3341, 0.0575], ["C", 0.1667, 0.5, 0.0719], ["C", 0.3333, 0.8333, 0.0719], ["C", 0.1667, 1.0, 0.0719], ["C", 0.3333, 0.3333, 0.0719], ["C", 0.5, 0.6667, 0.0719], ["C", 0.5, 0.1667, 0.0719], ["C", 0.6667, 0.5, 0.0719], ["C", 0.8333, 0.8333, 0.0719], ["C", 0.6667, 1.0, 0.0719], ["C", 0.8333, 0.3333, 0.0719], ["C", 0.0, 0.6667, 0.0719], ["C", 0.0, 0.1667, 0.0719], ["Si", 0.1667, 0.5, 0.1153], ["Si", 0.3333, 0.8333, 0.1153], ["Si", 0.1667, 1.0, 0.1153], ["Si", 0.3333, 0.3333, 0.1153], ["Si", 0.5, 0.6667, 0.1153], ["Si", 0.5, 0.1667, 0.1153], ["Si", 0.6667, 0.5, 0.1153], ["Si", 0.8333, 0.8333, 0.1153], ["Si", 0.6667, 1.0, 0.1153], ["Si", 0.8333, 0.3333, 0.1153], ["Si", 0.0, 0.6667, 0.1153], ["Si", 0.0, 0.1667, 0.1153], ["C", 0.1667, 0.6667, 0.1297], ["C", 0.3333, 0.0, 0.1297], ["C", 0.1667, 0.1667, 0.1297], ["C", 0.3333, 0.5, 0.1297], ["C", 0.5, 0.8333, 0.1297], ["C", 0.5, 0.3333, 0.1297], ["C", 0.6667, 0.6667, 0.1297], ["C", 0.8333, 0.0, 0.1297], ["C", 0.6667, 0.1667, 0.1297], ["C", 0.8333, 0.5, 0.1297], ["C", 0.0, 0.8333, 0.1297], ["C", 0.0, 0.3333, 0.1297], ["Si", 0.1667, 0.6667, 0.1729], ["Si", 0.3333, 0.0, 0.1729], ["Si", 0.1667, 0.1667, 0.1729], ["Si", 0.3333, 0.5, 0.1729], ["Si", 0.5, 0.8333, 0.1729], ["Si", 0.5, 0.3333, 0.1729], ["Si", 0.6667, 0.6667, 0.1729], ["Si", 0.8333, 0.0, 0.1729], ["Si", 0.6667, 0.1667, 0.1729], ["Si", 0.8333, 0.5, 0.1729], ["Si", 0.0, 0.8333, 0.1729], ["Si", 0.0, 0.3333, 0.1729], ["C", 1.0, 0.5, 0.1872], ["C", 0.1667, 0.8333, 0.1872], ["C", 0.0, 0.0, 0.1872], ["C", 0.1667, 0.3333, 0.1872], ["C", 0.3333, 0.6667, 0.1872], ["C", 0.3333, 0.1667, 0.1872], ["C", 0.5, 0.5, 0.1872], ["C", 0.6667, 0.8333, 0.1872], ["C", 0.5, 1.0, 0.1872], ["C", 0.6667, 0.3333, 0.1872], ["C", 0.8333, 0.6667, 0.1872], ["C", 0.8333, 0.1667, 0.1872], ["Si", 1.0, 0.5, 0.2305], ["Si", 0.1667, 0.8333, 0.2305], ["Si", 0.0, 0.0, 0.2305], ["Si", 0.1667, 0.3333, 0.2305], ["Si", 0.3333, 0.6667, 0.2305], ["Si", 0.3333, 0.1667, 0.2305], ["Si", 0.5, 0.5, 0.2305], ["Si", 0.6667, 0.8333, 0.2305], ["Si", 0.5, 1.0, 0.2305], ["Si", 0.6667, 0.3333, 0.2305], ["Si", 0.8333, 0.6667, 0.2305], ["Si", 0.8333, 0.1667, 0.2305], ["C", 0.1667, 0.6667, 0.245], ["C", 0.3333, 0.0, 0.245], ["C", 0.1667, 0.1667, 0.245], ["C", 0.3333, 0.5, 0.245], ["C", 0.5, 0.8333, 0.245], ["C", 0.5, 0.3333, 0.245], ["C", 0.6667, 0.6667, 0.245], ["C", 0.8333, 0.0, 0.245], ["C", 0.6667, 0.1667, 0.245], ["C", 0.8333, 0.5, 0.245], ["C", 0.0, 0.8333, 0.245], ["C", 0.0, 0.3333, 0.245], ["H", 0.1667, 0.6667, 0.2695], ["H", 0.3333, 0.0, 0.2695], ["H", 0.1667, 0.1667, 0.2695], ["H", 0.3333, 0.5, 0.2695], ["H", 0.5, 0.8333, 0.2695], ["H", 0.5, 0.3333, 0.2695], ["H", 0.6667, 0.6667, 0.2695], ["H", 0.8333, 0.0, 0.2695], ["H", 0.6667, 0.1667, 0.2695], ["H", 0.8333, 0.5, 0.2695], ["H", 0.0, 0.8333, 0.2695], ["H", 0.0, 0.3333, 0.2695], ["O", 0.1186, 0.4991, 0.7255], ["O", 0.9127, 0.0262, 0.7804], ["Mg", 0.8192, 0.961, 0.6912], ["Zr", 0.6983, 0.4895, 0.6975], ["O", 0.1556, 0.3696, 0.8434], ["Mg", 0.9521, 0.4225, 0.8088], ["O", 0.1586, 0.3178, 0.9617], ["Zr", 0.203, 0.4074, 0.7553], ["O", 0.1903, 0.8655, 0.8423], ["O", 0.4207, 0.7363, 0.7229], ["O", 0.66, 0.4047, 0.8579], ["Zr", 0.0069, 0.7236, 0.818], ["O", 0.8279, 0.1964, 0.8507], ["O", 0.8317, 0.1546, 0.6662], ["O", 0.3764, 0.0955, 0.7647], ["O", 0.007, 0.5182, 0.9627], ["O", 0.9989, 0.9889, 0.6669], ["O", 0.8224, 0.2757, 0.7187], ["O", 0.8356, 0.5184, 0.9111], ["Zr", 0.0044, 0.3545, 0.6932], ["O", 0.0032, 0.331, 0.7775], ["O", 0.1348, 0.202, 0.9053], ["O", 0.4433, 0.1972, 0.818], ["O", 0.0371, 0.2023, 0.7246], ["O", 0.3558, 0.3052, 0.8593], ["Mg", 0.6553, 0.1456, 0.69], ["O", 0.9914, 0.53, 0.8492], ["Zr", 0.0974, 0.0418, 0.7582], ["Zr", 0.3038, 0.8573, 0.8792], ["Zr", 0.9609, 0.1459, 0.9367], ["O", 0.8322, 0.1764, 0.9634], ["O", 0.6484, 0.1947, 0.8968], ["O", 0.8455, 0.6692, 0.6654], ["Mg", 0.1744, 0.1808, 0.6885], ["O", 0.6549, 0.673, 0.9053], ["O", 0.3248, 0.6992, 0.8535], ["O", 0.4988, 0.8684, 0.9023], ["Zr", 0.3374, 0.8313, 0.6931], ["Zr", 0.7993, 0.8707, 0.8121], ["O", 0.9962, 0.3458, 0.8965], ["O", 0.8325, 0.7123, 0.846], ["O", 0.1603, 0.8334, 0.963], ["Zr", 0.0177, 0.6778, 0.9356], ["O", 0.8349, 0.0212, 0.8989], ["Mg", 0.4524, 0.7081, 0.8162], ["Mg", 0.674, 0.5138, 0.9366], ["O", 0.6575, 0.1167, 0.7728], ["O", 0.4791, 0.0151, 0.8499], ["Zr", 0.3145, 0.3296, 0.9303], ["Zr", 0.8519, 0.1625, 0.7538], ["Zr", 0.4774, 0.2139, 0.8652], ["Zr", 0.5358, 0.9041, 0.7542], ["Zr", 0.6537, 0.016, 0.8708], ["O", 0.3395, 0.6666, 0.6649], ["Zr", 0.8485, 0.8255, 0.8845], ["Zr", 0.016, 0.8128, 0.6978], ["Mg", 0.0414, 0.6107, 0.7449], ["O", 0.3519, 0.5162, 0.9044], ["Zr", 0.8317, 0.3922, 0.879], ["O", 0.3354, 0.1713, 0.667], ["Mg", 0.3946, 0.1395, 0.7183], ["O", 0.3435, 0.1834, 0.9609], ["O", 0.4954, 0.9901, 0.6631], ["O", 0.1498, 0.3244, 0.6647], ["O", 0.6303, 0.6189, 0.7181], ["O", 0.0033, 0.8262, 0.905], ["O", 0.8375, 0.6619, 0.9622], ["O", 0.6574, 0.8322, 0.962], ["O", 0.3583, 0.0523, 0.9001], ["O", 0.2151, 0.2401, 0.7783], ["O", 0.4998, 0.346, 0.9115], ["Mg", 0.684, 0.5313, 0.8183], ["O", 0.5294, 0.4294, 0.7853], ["O", 0.6731, 0.3268, 0.6656], ["O", 0.3259, 0.4147, 0.7178], ["O", 0.1172, 0.9136, 0.7903], ["O", 0.4019, 0.8495, 0.7916], ["O", 0.4757, 0.0071, 0.7183], ["O", 0.1845, 0.0449, 0.7173], ["O", 0.1684, 0.6761, 0.9033], ["O", 0.5001, 0.0126, 0.9632], ["O", 0.7644, 0.4075, 0.7985], ["O", 0.1672, 0.7865, 0.721], ["Zr", 0.011, 0.1902, 0.8649], ["O", 0.653, 0.8682, 0.8431], ["Zr", 0.4561, 0.5951, 0.6962], ["Zr", 0.5038, 0.7193, 0.9318], ["O", 0.6558, 0.8162, 0.6663], ["O", 0.884, 0.6059, 0.7202], ["O", 0.72, 0.9768, 0.7278], ["O", 0.5181, 0.5668, 0.8343], ["O", 0.6272, 0.8013, 0.7806], ["Zr", 0.1896, 0.5244, 0.8763], ["Mg", 0.7437, 0.74, 0.7514], ["Mg", 0.5184, 0.5084, 0.8768], ["O", 0.4924, 0.5054, 0.9602], ["O", 0.8273, 0.7149, 0.7905], ["O", 0.9881, 0.0132, 0.9625], ["O", 0.652, 0.3336, 0.9622], ["O", 0.3206, 0.5248, 0.7902], ["O", 0.5239, 0.4963, 0.6646], ["Zr", 0.36, 0.3763, 0.8141], ["O", 0.5834, 0.3206, 0.7269], ["O", 0.9536, 0.9946, 0.8473], ["O", 0.9986, 0.4938, 0.664], ["Zr", 0.5872, 0.2838, 0.7741], ["Zr", 0.5104, 0.1594, 0.9353], ["Zr", 0.3335, 0.9832, 0.8043], ["O", 0.9171, 0.8806, 0.7276], ["O", 0.0544, 0.62, 0.7889], ["O", 0.3487, 0.6737, 0.962], ["O", 0.1751, 0.8343, 0.6638]]}, "definitions": "The barrier for holes is the channel's valence edge less the insulator's, and that for electrons is the insulator's conduction edge less the channel's. By our own rule, the glass's valence edge passes over one filled level for every 20 anions, which in oxides usually puts it 0.2 to 0.7 eV under the highest, and with nitrogen can put it further. Its conduction edge passes over up to as many empty levels that are spread over fewer than ten atoms.", "run_times": ["r²SCAN and HSE06 on the channel's crystal (8 atoms): 8 s on 16 vCPUs (Intel Xeon).", "melt, quench and vibrations of the glass with PET-MAD, 6 runs (108 atoms): 1,157 to 1,258 s each on 4 vCPUs (Intel Xeon).", "r²SCAN relaxation of the glass in the DFT code, 6 runs (108 atoms): 94 to 515 s each on 16 vCPUs (AMD EPYC, Intel Xeon).", "levels of the glass in the DFT code, once with HSE06 and twice with dielectric-dependent PBE0, 6 runs (108 atoms): 250 to 481 s each on 16 vCPUs (AMD EPYC).", "melt and quench of the insulator on the channel with PET-MAD, 10 runs (280 atoms): 632 to 1,877 s each on 16 vCPUs (AMD EPYC, Intel Xeon).", "r²SCAN relaxation of the stack in the DFT code, 10 runs (376 atoms): 176 to 537 s each on 16 vCPUs (AMD EPYC, Intel Xeon)."]}